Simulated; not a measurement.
{"formula": "Li2CeSbS4", "space_group": "Imma", "property": "band gap", "method": {"name": "HSE06, without phonons or spin–orbit coupling", "program": "dft", "known_error": "We have no test on such magnets, and in our tests on 44 magnetic insulators of 3d metals HSE06 missed the measured gap by 0.7 eV on average."}, "notes": ["The least direct gap is taken within one spin.", "Spin–orbit coupling, which is left out, splits a partly filled f shell, and may change this gap markedly.", "Coordinates of k are in the reciprocal axes of the conventional cell.", "The remaining notes are on the crystal's structure and ground state.", "r²SCAN leaves the 4f electron of trivalent Ce at the Fermi level, which can make an insulator a metal. A partly filled 4f shell has several states in r²SCAN, and a calculation can end in one that is up to 0.1 eV per atom above the lowest.", "r²SCAN can choose the wrong magnetic order, or give one to a crystal that really has none."], "caution": "The crystal's structure or ground state is in some doubt; see the notes after the results.", "structure": {"cell": {"a": 7.782, "b": 8.017, "c": 11.153}, "sites": [["Li", "4a", 0, 0, 0], ["Li", "4c", 0.25, 0.25, 0.25], ["Ce", "4b", 0, 0, 0.5], ["Sb", "4d", 0.25, 0.25, 0.75], ["S", "8h", 0, 0.003, 0.7547], ["S", "8i", 0.2427, 0.25, 0.9979]], "relaxed_in": "r²SCAN", "starting_structure": "a calculated one from the Alexandria database"}, "values": {"band_gap_eV": 2.09, "gap_type": "between opposite spins", "valence_top_at": "zone-boundary point k = (0, 0, 1)", "conduction_bottom_at": "zone-boundary point k = (0, 0.5, 0.5)", "least_direct_gap_eV": 2.54, "least_direct_gap_at": "zone-boundary point k = (0, 0, 1)", "band_gap_with_spin_orbit_eV": null}, "ground_state": {"method": "r²SCAN", "program": "dft", "energy_above_hull_meV_per_atom": 57, "band_gap_eV": 0.69, "band_gap_with_spin_orbit_eV": 0.62, "magnetic_order": "ferromagnetic", "kind_of_order_is_decided_in_this_method": false}, "notes_on_the_results": {"notes": ["The valence top is in the majority spin, and the conduction bottom in the other.", "HSE06 with spin–orbit coupling isn't set up here for magnets. The change that the coupling makes in r²SCAN would leave a gap of 2.02 eV, but what it does to this partly filled shell there needn't hold in HSE06.", "The remaining notes are on the crystal's structure and ground state.", "The magnetic order is undecided, since the lowest states are too close to rank with confidence."]}, "run_times": {"this_property": ["HSE06 single point with band energies (16 atoms, 3×3×3 k-mesh, bands at 7 k-points, spin-polarised): 3.5 min on 16 vCPUs (AMD EPYC)."]}}